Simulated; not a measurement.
{"formula": "YZr2Sn", "space_group": "Cmcm", "property": "plasma frequency and Fermi velocity", "method": {"name": "r²SCAN", "program": "The DFT code and BoltzTraP2 26.3.1", "known_error": "In our tests on 28 metals, its plasma frequencies missed the measured ones by 13% in the median and were mostly too high, most of all in the magnets Fe and FeSn, at 1.7 and 2.6 times the measured."}, "notes": ["BoltzTraP2 interpolated the bands from 1199 irreducible k-points. The sums over the Fermi surface are at 300 K, without spin–orbit coupling. The plasma frequency is Drude's, unscreened. All electrons are taken to have one mean free path λ, which isn't calculated. Correlations that make electrons heavier are left out."], "structure": {"cell": {"a": 4.386, "b": 21.362, "c": 4.396}, "sites": [["Y", "4c", 0, 0.1902, 0.25], ["Zr", "4c", 0, 0.5526, 0.25], ["Zr", "4c", 0, 0.9457, 0.25], ["Sn", "4c", 0, 0.3396, 0.25]], "relaxed_in": "r²SCAN", "starting_structure": "a calculated one from the Alexandria database"}, "values": {"plasma_frequency_eV": 1.86, "rms_fermi_velocity_1e5_m_per_s": 2.83, "resistivity_times_mean_free_path_1e-16_ohm_m2": 44.4, "lowest_plasma_frequency_eV": 0.87, "highest_plasma_frequency_eV": 2.52, "resistivity_times_mean_free_path_along_best_axis_1e-16_ohm_m2": 25.8, "resistivity_times_mean_free_path_along_worst_axis_1e-16_ohm_m2": 194}, "ground_state": {"method": "r²SCAN", "program": "dft", "energy_above_hull_meV_per_atom": 0, "magnetic_order": "none"}, "notes_on_the_results": {"notes": ["The plasma frequency is 2.52 eV along c, 1.81 along a and 0.87 along b, with a root mean square of 1.86. On their own k-mesh, these sums have 0.43 states per eV and atom at the Fermi level.", "The resistivity times λ is 25.8 × 10⁻¹⁶ Ω m² along c, 42.4 along a and 194 along b, with a harmonic mean of 44.4."]}, "run_times": {"this_property": ["r²SCAN single point with band energies (8 atoms, 270 k-points, bands at 85 k-points): 24 s on 4 vCPUs (AMD EPYC).", "r²SCAN single point with band energies, 6 runs (8 atoms, 270 k-points): from 15 s (bands at 440 k-points) to 32 s (bands at 1,199 k-points) on 16 vCPUs (AMD EPYC), summing to 2.0 min.", "BoltzTraP2, band interpolation and Boltzmann transport, 4 runs (8 atoms): from 2 s (7 bands, 85 irreducible k-points) to 10 s (8 bands, 1,199 irreducible k-points) on 4 vCPUs (AMD EPYC), summing to 19 s.", "Together these used 35 vCPU-minutes."]}}